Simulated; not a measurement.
{"formula": "TlInS2", "space_group": "P6_3/mmc", "property": "lattice thermal conductivity", "of": {"temperature_K": 300}, "method": {"name": "the phonons' Boltzmann equation with three-phonon, four-phonon and isotope scattering, and wave-like tunnelling between branches, on forces from r²SCAN", "program": "The DFT code, phono3py 4.13 and FourPhonon 1.3, with our own scripts for the force constants", "known_error": "In our test of r²SCAN near 300 K on 7 crystals with such strongly damped phonons, it was typically a factor of 1.4 from the measured value, and mostly too low."}, "notes": ["The conductivity is a mean over directions, for the perfect lattice as it is at 0 K, whether or not that survives to this temperature.", "The force constants were fitted to the forces in 78 randomly displaced supercells, with Born charges found by perturbation theory with r²SCAN.", "The strongest bonds set the cubic forces' share, which says little of a loosely held atom.", "The carriers' medians are weighted by the heat that each mode carries, and that of the free path needn't be the product of the other two. These medians follow whichever modes still carry the heat, so more scattering can raise them.", "Branches are counted from the lowest at each wavevector.", "The phonons' mesh has 1,445 wavevectors, and a listed mode's share of the heat is that of all its equivalent wavevectors together. The modes nearest Γ also stand for the longer waves that the mesh misses, so their shares, and those of the lowest frequencies, depend on the mesh. The four-phonon rates are sampled at random, so the lifetime and share of a mode that is scattered mostly that way can be far off.", "Tunnelling between branches is in the conductivity, and is left out of the shares of the heat and of the medians.", "Wavevectors q are in the reciprocal axes of the conventional cell.", "The vibrations are calculated without spin–orbit coupling, which can shift them with such heavy atoms.", "The remaining notes are on the crystal's structure and ground state.", "The measured crystal that matches it was made under high pressure, and may be only metastable at normal pressure.", "With spin–orbit coupling a gap in r²SCAN is usually too narrow, so it needn't be nearer the real one than the gap without."], "caution": "Some of these results are doubtful; see the notes after them.", "values": {"conductivity_W_per_m_K": 1.3, "conductivity_by_axis_W_per_m_K": {"a": 1.5, "b": 1.5, "c": 0.91}, "isotopically_pure_conductivity_W_per_m_K": 1.3, "conductivity_in_100_nm_grains_W_per_m_K": 1.0, "conductivity_by_axis_within_one_100_nm_grain_W_per_m_K": {"a": 1.2, "b": 1.2, "c": 0.74}, "frequency_below_which_heat_is_carried_in_100_nm_grains_cm-1": {"50%": 78, "90%": 188}, "percent_of_heat_by_the_lowest_three_branches_in_100_nm_grains": 26, "lattice_thermal_diffusivity_mm2_per_s": 0.78, "isochoric_heat_capacity_MJ_per_m3_K": 1.63, "heat_carriers": {"median_free_path_nm": 4.7, "median_speed_km_per_s": 1.8, "median_lifetime_ps": 3.2, "percent_of_heat_capacity_that_carries_half_the_heat": 3.1}, "frequency_below_which_heat_is_carried_cm-1": {"50%": 49, "90%": 179}, "percent_of_heat_by_frequency_cm-1": {"0 to 25": 29, "25 to 50": 21, "50 to 75": 6, "75 to 100": 16, "100 to 125": 9, "125 to 150": 4, "150 to 175": 3, "175 to 200": 5, "200 to 225": 3, "over 225": 3}, "percent_of_heat_by_branch": {"1": 4, "2": 17, "3": 18, "4": 3, "5": 7, "6": 2, "7 to 24": 49}, "modes_that_carry_the_most_heat": [{"branch": 3, "at": "q = (1/17, 0, 0)", "equivalent_wavevectors": 6, "frequency_cm-1": 21, "speed_km_per_s": 3.2, "lifetime_ps": 58, "percent_of_heat": 9.1}, {"branch": 2, "at": "q = (1/17, 0, 0)", "equivalent_wavevectors": 6, "frequency_cm-1": 11, "speed_km_per_s": 1.8, "lifetime_ps": 86, "percent_of_heat": 4.4}, {"branch": 2, "at": "q = (1/17, 0, 1/5)", "equivalent_wavevectors": 12, "frequency_cm-1": 15, "speed_km_per_s": 1.8, "lifetime_ps": 46, "percent_of_heat": 3.8}, {"branch": 3, "at": "q = (1/17, 0, 1/5)", "equivalent_wavevectors": 12, "frequency_cm-1": 25, "speed_km_per_s": 3.0, "lifetime_ps": 14, "percent_of_heat": 3.4}, {"branch": 3, "at": "q = (0, 0, 1/5)", "equivalent_wavevectors": 2, "frequency_cm-1": 16, "speed_km_per_s": 3.6, "lifetime_ps": 54, "percent_of_heat": 2.8}, {"branch": 1, "at": "q = (1/17, 0, 1/5)", "equivalent_wavevectors": 12, "frequency_cm-1": 14, "speed_km_per_s": 1.8, "lifetime_ps": 19, "percent_of_heat": 1.5}, {"branch": 5, "at": "q = (1/17, 0, 2/5)", "equivalent_wavevectors": 12, "frequency_cm-1": 36, "speed_km_per_s": 2.7, "lifetime_ps": 9.0, "percent_of_heat": 1.3}, {"branch": 2, "at": "q = (1/17, 0, 2/5)", "equivalent_wavevectors": 12, "frequency_cm-1": 21, "speed_km_per_s": 1.7, "lifetime_ps": 20, "percent_of_heat": 1.2}], "heat_capacity_weighted_anharmonic_linewidth_percent_of_frequency": 6.9, "that_linewidth_without_four_phonon_scattering_percent": 4.5, "cubic_forces_at_classical_thermal_displacements_percent_of_harmonic": 21, "four_phonon_percent_of_heat_carrying_phonons_scattering": 17, "tunnelling_percent_of_conductivity": 12}, "structure": {"cell": {"a": 3.862, "c": 14.964}, "sites": [["Tl", "2c", "1/3", "2/3", 0.25], ["In", "2a", 0, 0, 0], ["S", "4f", "1/3", "2/3", 0.5961]], "relaxed_in": "r²SCAN", "starting_structure": "a measured one from the Crystallography Open Database"}, "ground_state": {"method": "r²SCAN", "program": "dft", "energy_above_hull_meV_per_atom": 0, "magnetic_order": "none"}, "notes_on_the_results": {"notes": ["The conductivity would be 21% higher without four-phonon scattering, and unchanged in the relaxation-time approximation.", "Our own correction for the longest sound waves, which phono3py's mesh samples poorly, gives 9% of the conductivity.", "The grains' walls are taken to scatter every phonon. The conductivity in grains includes 0.16 W/(m K) of tunnelling, which was calculated again with the walls' scattering added to the modes' widths. The values by axis within one grain include tunnelling.", "Tunnelling isn't calculated again for the mean values without four-phonon scattering and with one isotope of each element, but is held at 0.16 W/(m K).", "By the fitted force constants, the lowest optical mode at Γ is 32 cm⁻¹, moving the atoms mostly perpendicular to c, with 100% of its kinetic energy on Tl; and the lowest mode of the waves that double the cell, at A, is 20 cm⁻¹, moving the atoms mostly perpendicular to c, with 60% of its kinetic energy on Tl, 26% on In and 14% on S. Under 40 cm⁻¹ the fit can be off by tens of cm⁻¹, and can hide a weak instability. A mode can be low because its atoms are heavy, so these shares needn't show which atom is held most loosely.", "At 300 K its phonons are strongly damped. Heat then also shifts their frequencies, which is left out, and can change the value by a third or more.", "A separate calculation of its harmonic spectrum, by frozen waves, found no imaginary mode at its own wavevectors.", "The remaining notes are on the crystal's structure and ground state.", "Without spin–orbit coupling, a narrow gap in r²SCAN of a compound of Sb, Te, Hg or Tl can be too wide as well as too narrow."]}, "run_times": {"this_property": ["Drawing of randomly displaced supercells: 1 s on 4 vCPUs (AMD EPYC).", "r²SCAN single point, 58 runs: from 5 s (40 atoms, 10 k-points) to 17 s (40 atoms, 24 k-points) on 16 vCPUs (AMD EPYC), summing to 9.9 min.", "r²SCAN single point, 24 runs: from 15 s (40 atoms, 5 k-points) to 20 s (24 atoms, 18 k-points) on 4 vCPUs (AMD EPYC), summing to 7.0 min.", "r²SCAN DFPT permittivity and Born charges with their ground state (8 atoms, 98 k-points, 432-point k-mesh for the density and further k-points of its own for the field's response): 45 s on 4 vCPUs (AMD EPYC 9R45).", "phono3py and FourPhonon, phonon Boltzmann transport with three-phonon scattering and randomly sampled four-phonon processes, after a fit of force constants to given forces (8 atoms, 1,445 three-phonon q-points): 4.8 min on 16 vCPUs (AMD EPYC).", "Together these used 4.5 vCPU-hours."]}}